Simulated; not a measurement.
{"series": "Scattering at the faces of Ni2Si (δ phase), flat and bare", "what_changes": "the face", "about": "These values are gathered from the members' own records, and the series may have further members that aren't given here. A pair of members is compared in the methods that have both. The methods disagree on it if two put it in opposite orders, each by more than any stated margin, and it's otherwise too close to tell if one is within that margin. Signs are counted likewise. A percentage is null where the mean size is within the margin. Agreement between methods doesn't show that they're right.", "quantities": [{"quantity": "drift_lost", "methods_and_checks": ["Plane-wave PAW DFT in the DFT code gave the probabilities with which the face reflects each Bloch state at the Fermi level of a half-infinite crystal into each other one. Boltzmann's equation then gave what that costs a current along the face, with the crystal's own band velocities and one mean free path for all states. Nothing is fitted. Each face is flat, and was relaxed in r²SCAN in its smallest repeat. All methods share those structures. Faces and their endings were chosen by their geometry, and not by their energies. drift_lost is 0 for a face that keeps every electron's velocity along it, and 1 for a diffuse one, and it passes 1 where electrons are turned back. One minus it is the specularity that gives a thick film the same resistivity under Fuchs' boundary condition on this crystal's own Fermi surface. That isn't the one that the free-electron formula would fit, nor the share that keeps its wavevector. The added resistivity times the thickness is for one such face on a film that is much thicker than the mean free path, and doesn't depend on that path. Both are means over the current's directions in the face, unless one is named. A point defect's cross-section is the rise in drift_lost over the flat bare face's, times the area for each defect. The atoms are frozen. Left out are roughness on scales beyond the cell, any conduction by surface states or by a covering layer itself, collisions while an electron lingers at the face, and a thin film's own quantised bands. This method missed its lab check. The main method differed from 14 measured rises in resistivity of thin single-crystal films, of 6 elemental metals, by a factor of 1.8 on average (all too low), with a guessed roughness or cover and the other face diffuse. In the one magnet it was over fourfold too low. It differed from 12 measured effects of covering or roughening a face by a factor of 2.0 on average, and on differences between one metal's covers did hardly better than predicting none. Nearly all of those measurements are from one laboratory. No compound has a firm check. Earlier calculations of scattering at faces missed too. For adsorbates in eight small cells, a cutoff of 570 eV, a thicker slab and a denser self-consistent mesh each moved drift_lost by at most 1.5%, four times the summed k-points by at most 3% (but one bare face's by 7%), and a deeper and finer relaxation by at most 6%. Cells 1.5 times as wide moved it by at most 3% for four rough faces and by +13% for an oxidised one, and raised four lone adsorbates' cross-sections by 0 to 23%. A smearing of 0.2 eV can itself change a face's reflections. Quantum wave packets, in tight-binding models fitted to DFT, were run on wide unrelaxed films 4 to 10 nm thick, with a lifetime of 15 fs. Their rise over the bulk's resistivity was the following multiple of this model's for the same finite film: 1.07 to 1.4 for rough Cu(111) and Cu(100), 1.4 to 1.6 for rough Rh(111), 1.6 to 2.4 for rough Mo(100), 0.8 to 0.9 for flat Cu(111), 1.2 to 1.3 for flat Rh(111), and 1.6 to 1.9 for flat Mo(100). On flat Cu(100) they gave a rise of 2 to 4%, where this model gives under 0.5%."], "members": [{"member": "Ni2Si(001), ending in Ni that lies 0.38 Å above the next layer, of Si", "note": "Its values are averaged over the thermal window at 300 K, and aren't the Fermi level's alone. With one lifetime in place of one path, its drift_lost in r²SCAN is 0.15.", "r²SCAN": 0.247, "PBEsol": 0.249, "LAK": 0.235}, {"member": "Ni2Si(001), ending in Ni that lies 0.64 Å above the next layer, of Si", "note": "Its values are averaged over the thermal window at 300 K, and aren't the Fermi level's alone. With one lifetime in place of one path, its drift_lost in r²SCAN is 0.11.", "r²SCAN": 0.178, "PBEsol": 0.187, "LAK": 0.162}, {"member": "Ni2Si(100), ending in Ni that lies 0.19 Å above the next layer, of Si", "note": "Its values are averaged over the thermal window at 300 K, and aren't the Fermi level's alone. With one lifetime in place of one path, its drift_lost in r²SCAN is 0.43.", "r²SCAN": 0.551, "PBEsol": 0.546, "LAK": 0.531}, {"member": "Ni2Si(100), ending in Ni that lies 0.63 Å above the next layer, of Ni (cut 1)", "r²SCAN": 0.565, "PBEsol": 0.57, "LAK": 0.515}, {"member": "Ni2Si(010)", "r²SCAN": 0.296, "PBEsol": 0.3, "LAK": 0.289}], "agreement": {"margin": 0.02, "all methods": {"on_each_member's_sign": {"agree": 5, "disagree": 0}, "on_each_pair's_order": {"agree": 9, "disagree": 0, "too_close_to_tell": 1}}, "PBEsol against r²SCAN": {"on_each_member's_sign": {"agree": 5, "disagree": 0}, "on_each_pair's_order": {"agree": 9, "disagree": 0, "too_close_to_tell": 1}, "mean_difference": 0.003, "mean_absolute_difference_as_percent_of_the_mean_size": 1.4, "mean_absolute_difference_in_changes_between_members_as_percent_of_their_mean_size": 2.9}, "LAK against r²SCAN": {"on_each_member's_sign": {"agree": 5, "disagree": 0}, "on_each_pair's_order": {"agree": 9, "disagree": 0, "too_close_to_tell": 1}, "mean_difference": -0.021, "mean_absolute_difference_as_percent_of_the_mean_size": 5.7, "mean_absolute_difference_in_changes_between_members_as_percent_of_their_mean_size": 8.7}}}, {"quantity": "one face's added resistivity times the film's thickness, in µΩ cm nm", "methods_and_checks": ["Plane-wave PAW DFT in the DFT code gave the probabilities with which the face reflects each Bloch state at the Fermi level of a half-infinite crystal into each other one. Boltzmann's equation then gave what that costs a current along the face, with the crystal's own band velocities and one mean free path for all states. Nothing is fitted. Each face is flat, and was relaxed in r²SCAN in its smallest repeat. All methods share those structures. Faces and their endings were chosen by their geometry, and not by their energies. drift_lost is 0 for a face that keeps every electron's velocity along it, and 1 for a diffuse one, and it passes 1 where electrons are turned back. One minus it is the specularity that gives a thick film the same resistivity under Fuchs' boundary condition on this crystal's own Fermi surface. That isn't the one that the free-electron formula would fit, nor the share that keeps its wavevector. The added resistivity times the thickness is for one such face on a film that is much thicker than the mean free path, and doesn't depend on that path. Both are means over the current's directions in the face, unless one is named. A point defect's cross-section is the rise in drift_lost over the flat bare face's, times the area for each defect. The atoms are frozen. Left out are roughness on scales beyond the cell, any conduction by surface states or by a covering layer itself, collisions while an electron lingers at the face, and a thin film's own quantised bands. This method missed its lab check. The main method differed from 14 measured rises in resistivity of thin single-crystal films, of 6 elemental metals, by a factor of 1.8 on average (all too low), with a guessed roughness or cover and the other face diffuse. In the one magnet it was over fourfold too low. It differed from 12 measured effects of covering or roughening a face by a factor of 2.0 on average, and on differences between one metal's covers did hardly better than predicting none. Nearly all of those measurements are from one laboratory. No compound has a firm check. Earlier calculations of scattering at faces missed too. For adsorbates in eight small cells, a cutoff of 570 eV, a thicker slab and a denser self-consistent mesh each moved drift_lost by at most 1.5%, four times the summed k-points by at most 3% (but one bare face's by 7%), and a deeper and finer relaxation by at most 6%. Cells 1.5 times as wide moved it by at most 3% for four rough faces and by +13% for an oxidised one, and raised four lone adsorbates' cross-sections by 0 to 23%. A smearing of 0.2 eV can itself change a face's reflections. Quantum wave packets, in tight-binding models fitted to DFT, were run on wide unrelaxed films 4 to 10 nm thick, with a lifetime of 15 fs. Their rise over the bulk's resistivity was the following multiple of this model's for the same finite film: 1.07 to 1.4 for rough Cu(111) and Cu(100), 1.4 to 1.6 for rough Rh(111), 1.6 to 2.4 for rough Mo(100), 0.8 to 0.9 for flat Cu(111), 1.2 to 1.3 for flat Rh(111), and 1.6 to 1.9 for flat Mo(100). On flat Cu(100) they gave a rise of 2 to 4%, where this model gives under 0.5%."], "members": [{"member": "Ni2Si(001), ending in Ni that lies 0.38 Å above the next layer, of Si", "note": "Its values are averaged over the thermal window at 300 K, and aren't the Fermi level's alone. With one lifetime in place of one path, its drift_lost in r²SCAN is 0.15.", "r²SCAN": 4.49, "PBEsol": 4.53, "LAK": 4.33}, {"member": "Ni2Si(001), ending in Ni that lies 0.64 Å above the next layer, of Si", "note": "Its values are averaged over the thermal window at 300 K, and aren't the Fermi level's alone. With one lifetime in place of one path, its drift_lost in r²SCAN is 0.11.", "r²SCAN": 3.24, "PBEsol": 3.41, "LAK": 2.97}, {"member": "Ni2Si(100), ending in Ni that lies 0.19 Å above the next layer, of Si", "note": "Its values are averaged over the thermal window at 300 K, and aren't the Fermi level's alone. With one lifetime in place of one path, its drift_lost in r²SCAN is 0.43.", "r²SCAN": 12.1, "PBEsol": 11.99, "LAK": 11.71}, {"member": "Ni2Si(100), ending in Ni that lies 0.63 Å above the next layer, of Ni (cut 1)", "r²SCAN": 12.41, "PBEsol": 12.53, "LAK": 11.35}, {"member": "Ni2Si(010)", "r²SCAN": 6.19, "PBEsol": 6.29, "LAK": 6.03}], "agreement": {"margin": 0.3, "all methods": {"on_each_member's_sign": {"agree": 5, "disagree": 0}, "on_each_pair's_order": {"agree": 9, "disagree": 1}}, "PBEsol against r²SCAN": {"on_each_member's_sign": {"agree": 5, "disagree": 0}, "on_each_pair's_order": {"agree": 10, "disagree": 0}, "mean_difference": 0.064, "mean_absolute_difference_as_percent_of_the_mean_size": 1.4, "mean_absolute_difference_in_changes_between_members_as_percent_of_their_mean_size": 2.5}, "LAK against r²SCAN": {"on_each_member's_sign": {"agree": 5, "disagree": 0}, "on_each_pair's_order": {"agree": 9, "disagree": 1}, "mean_difference": -0.408, "mean_absolute_difference_as_percent_of_the_mean_size": 5.3, "mean_absolute_difference_in_changes_between_members_as_percent_of_their_mean_size": 7.8}}}]}